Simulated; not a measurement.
{"formula": "KNO3", "space_group": "Pnma", "property": "the electronic and static permittivities, Born charges and optical vibrations at Γ", "method": {"name": "the dielectric response, starting from the crystal as relaxed in r²SCAN0", "program": "our DFT code", "run_in": "r²SCAN0", "as_run": ["Our DFT code calculated the response to a field and the vibrations at Γ by perturbation theory in r²SCAN0, for the relaxed crystal. The force constants come from a coarser k-mesh than usual, and are corrected by the change that r²SCAN shows between the two."], "by_quantity": ["birefringence: r²SCAN0, of the electrons alone, at long wavelengths; in size", "refractive index: r²SCAN0, of the electrons alone, at long wavelengths"], "in_general": "Perturbation theory gives the electronic permittivity and, except in most magnets, the Born charges. Where it can't take the ground state's functional, another stands in. Harmonic vibrations give the ions' part. Against measurements, r²SCAN's electronic permittivity was typically 5% off (HSE06's 2%), at worst 31% high or 66% low, and the top frequency 3%. Across 120 crystals, r²SCAN's static permittivity was typically 4% off below 20, and 21% above. Our DFT code gives the electrons' response and force constants. A repeat uses VASP. Our own scripts take slopes where runs give only forces or Berry phases, impose symmetry and sum rules, find the modes, and apply Gonze and Lee's formulas."}, "notes": ["Our DFT code calculated the response to a field and the vibrations at Γ by perturbation theory in r²SCAN0, for the relaxed crystal. The force constants come from a coarser k-mesh than usual, and are corrected by the change that r²SCAN shows between the two."], "structure": {"cell": {"a": 6.268, "b": 5.392, "c": 9.145}, "sites": [["K", "4c", 0.2457, 0.25, 0.0838], ["N", "4c", 0.0884, 0.25, 0.7461], ["O", "4c", 0.0917, 0.25, 0.6109], ["O", "8d", 0.0887, 0.0513, 0.8138]], "relaxed_in": "r²SCAN0", "starting_structure": "a measured one from the Crystallography Open Database"}, "values": {"electronic_permittivity": 2.01, "static_permittivity": 4.1, "refractive_index": 1.418, "birefringence": 0.149, "lowest_optical_vibration_at_Γ_in_cm⁻¹": 58, "highest_vibration_at_Γ_without_the_longitudinal_shift_in_cm⁻¹": 1568, "highest_vibration_at_Γ_with_the_longitudinal_shift_in_cm⁻¹": 1574}, "notes_on_the_results": {"notes": ["Electronic permittivity ε∞, with the ions held: 1.74 along a, 2.15 along b and 2.15 along c, with a mean of 2.01. Well below the gap and above the vibrations, the mean gives a refractive index of 1.418, and the birefringence is 0.149.", "Born charges in e, as means over directions: K +1.19, N +1.83 (principal values +0.30, +2.58 and +2.60), O1 −1.00 (principal values −1.82, −0.72 and −0.46), O2 −1.00 (principal values −1.83, −0.73 and −0.46).", "Static permittivity, with the ions free and the cell held: 3.79 along a, 4.34 along b and 4.27 along c, with a mean of 4.14. Of the 2.12 that the ions add to the mean, 0.68 comes from the vibration at 124 cm⁻¹ (kinetic energy 61% K and 30% O), 0.59 from that at 154 cm⁻¹ (58% K and 35% O) and 0.56 from that at 159 cm⁻¹ (58% K and 34% O). The polar vibrations' mean frequency, weighted by what each adds and taken over inverse squares, is 147 cm⁻¹. That leaves out those under 124 cm⁻¹, which together add only 0.09.", "Optical vibrations at Γ, without the longitudinal shift, run from 58 to 1568 cm⁻¹, and number 57. The lowest one's kinetic energy is 58% O, 27% K and 14% N, and the highest one's 70% N and 30% O. With the field that a long polar wave brings, the highest frequency in any direction is 1574 cm⁻¹."]}, "run_times": {"this_calculation": ["Our DFT code, r²SCAN0 DFPT Γ-point phonons with their ground state (20 atoms, 18 k-points): 12 min on 16 vCPUs (AMD EPYC).", "Our DFT code, r²SCAN DFPT Γ-point phonons with their ground state, 2 runs (20 atoms): 15 s (18 k-points) and 36 s (36 k-points) on 16 vCPUs (AMD EPYC).", "Our DFT code, r²SCAN0 single point (20 atoms, 8 k-points): 10 s on 16 vCPUs (AMD EPYC).", "Our DFT code, r²SCAN0 DFPT permittivity and Born charges with their ground state (20 atoms, 8 k-points): 5.6 min on 16 vCPUs (Intel Xeon).", "Together these used 5.0 vCPU-hours."]}}